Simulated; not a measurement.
{"property": "adsorption energy", "adsorbate": "C2H6", "adsorbate_name": "ethane", "adsorbate_formula": "C2H6", "surface": "bare monoclinic HfO₂(-111)", "series": ["Adsorption of ethyl compounds, EtX, on bare monoclinic HfO₂(-111), changing the head group X", "Adsorption of the C2 hydrocarbons on bare monoclinic HfO₂(-111), changing the order of the C–C bond", "Adsorption of C2H6 on bare oxides, changing the oxide", "Adsorption of C2H6 on monoclinic HfO₂(-111), changing how the surface is ended"], "definition": "The energy of the slab with one adsorbate, less those of the relaxed clean slab and the free adsorbate, so that a negative one means binding. It has no zero-point, thermal or spin–orbit term.", "method": "Plane-wave PAW DFT, with a dipole correction and Gaussian smearing of 0.01 eV, extrapolated to none. r²SCAN+rVV10 relaxed the slabs at a cutoff of 570 eV with the Γ point. rev-vdW-DF2, RPBE-D3, HSE06-D3 and ωB97M-V are self-consistent single points on those structures, at 510 eV (570 for ωB97M-V). D3 is the dftd3 library's, with zero damping for RPBE and Becke–Johnson damping for HSE06. The free adsorbate is in a box, at Γ. The DFT code's cutoffs are the middle of a smooth edge, and its single points have its search for lower electronic states. The slab's runs have no spin, and that with the adsorbate was tested for a magnetic state.", "slab": "The slab was cut from the bulk crystal, with 3 trilayers, of which the lowest is held. Its back is bare and relaxed. Its cell has 72 O and 36 Hf, and one adsorbate on one side, which is 0.76 per nm².", "search": "The learned potential PET-MAD with D3 proposed poses from 80 starts and 48 further moves. DFT took a few steps in 10 trials, and went on to relax 4. The search was for the whole molecule, and didn't look for its reactions, whose products may lie much lower. Starts were put in contact, so a barrier may lie between the gas and a structure here.", "known_errors": "Against 25 measured energies of small molecules on bare MgO, TiO₂ and ZnO, r²SCAN+rVV10 passed our check. It missed them by 0.12 eV on average (20% of their mean), always binding too strongly, and changes between like cases by 0.08 eV (23%). The other methods' errors in the energies were 9% in rev-vdW-DF2, 17% in RPBE-D3, 24% in HSE06-D3 and 19% in ωB97M-V. In 76 adsorptions of molecules on silicon and, less often, its oxide and nitride, mostly weak ones, the mean differences from our values corrected to CCSD(T) were 8% (0.05 eV) for r²SCAN+rVV10, 10% for rev-vdW-DF2, 12% for ωB97M-V, 15% for RPBE-D3 and 17% for HSE06-D3. In 70 random cases, two searches that were at least as thorough as this one differed by over 0.05 eV in five (by up to 1.2 eV, or about 50%), and in a sixth only one of them found a minimum with the molecule whole. So a lower structure is missed in a few per cent or more. In 25 cases, 1.3 to 2 times the area moved the energy by 0.02 eV on average (1%), and 0.19 at most. In 27 cases on nine crystalline faces, a slab half as thick again moved it by 0.01 eV on average (1%) and 0.08 at most, but on rutile TiO₂(110) the thickness moved it by up to 0.3 eV (12%).", "adsorption_energy_eV": {"r²SCAN+rVV10": -0.43, "rev-vdW-DF2": -0.32, "RPBE-D3": -0.33, "HSE06-D3": -0.45, "ωB97M-V": -0.45}, "agreement": "The 5 functionals agree on the sign. They span 0.13 eV, or 30% of r²SCAN+rVV10's value.", "in_r²SCAN+rVV10": {"geometry": {"about": "A bond here is a distance within 0.4 Å of the sum of two covalent radii, or 0.3 Å with H, and a partial one within about 0.7 Å.", "binding": "Its H is near enough to the surface's Hf for a long or partial bond.", "bonds_to_the_surface": {"adsorbate H (which had bonds to 1 C) to surface Hf (which had bonds to 6 O)": {"ang": [2.58], "bond_index_ICOBI": [0.03]}}, "height_of_its_lowest_C_over_the_outermost_O_ang": 1.78, "its_most_changed_bonds_free_and_adsorbed_ang": {"C–H": [[1.091, 1.097], [1.091, 1.096], [1.091, 1.096], [1.091, 1.091]], "C–C": [[1.522, 1.521]]}, "largest_move_in_the_slab_but_for_H_ang": {"O": 0.1}, "shortest_distance_to_its_periodic_images_ang": 9.12}, "parts_of_the_energy_eV": {"straining_the_slab": 0.03, "straining_the_adsorbate": 0.04, "joining_the_two_in_those_shapes": -0.5}, "rVV10's_term_within_the_whole_eV": -0.23, "bader_charges_e": {"net_on_the_adsorbate's_atoms": 0.01, "at_its_closest_bonds_before_and_after": {"adsorbate H (which had bonds to 1 C)": [-0.02, 0.01], "surface Hf (which had bonds to 6 O)": [2.69, 2.7]}}, "dipole_of_the_free_adsorbate_debye": 0.0, "shift_of_the_vacuum_level_on_adsorption_eV": -0.27, "structure": {"about": "In Å, from the slab's nearest atom, with z along the outward normal.", "cell_ang": [[11.87, 0.0, 0.0], [-4.945, 11.033, 0.0], [0.0, 0.0, 30.0]], "adsorbate": ["C 3.04 -2.40 2.52", "C 1.62 -1.89 2.34", "H 3.14 -2.98 3.44", "H 3.75 -1.58 2.55", "H 3.33 -3.09 1.72", "H 1.23 -1.43 3.25", "H 0.92 -2.71 2.09", "H 1.59 -1.10 1.59"], "nearest_atoms_of_the_slab": ["O 0.00 0.00 0.00", "O 2.61 -1.50 -0.68", "O 2.72 0.95 0.55", "Hf 0.60 -2.08 -0.59", "Hf 3.75 -3.29 -0.89", "O -0.60 -3.63 0.11", "O 1.83 -3.82 -0.40", "O 5.62 -3.70 0.00", "O 5.67 0.06 0.11", "Hf 1.21 1.86 -0.36", "Hf 3.82 0.16 -0.89", "O 2.07 -6.37 0.56", "Hf 0.55 -5.50 -0.35", "O 4.17 -5.29 -1.39"]}}, "orbital_levels_from_the_vacuum_eV": {"about": "A thin slab's edges differ from a thick crystal's, and may be those of either face. An empty level within 1.2 eV of the vacuum is left out.", "r²SCAN+rVV10": {"clean_slab_over_the_whole_zone": {"highest_filled": -6.84, "lowest_empty": -2.36}, "free_adsorbate": {"highest_filled": -8.42}, "clean_slab_on_the_mesh": {"highest_filled": -6.86, "lowest_empty": -2.3}, "with_the_adsorbate_on_the_mesh": {"highest_filled": -6.59, "lowest_empty": -2.04, "shares_of_those_on_the_adsorbate": [0.0, 0.0]}}, "HSE06": {"clean_slab_over_the_whole_zone": {"highest_filled": -7.52, "lowest_empty": -1.91}, "free_adsorbate": {"highest_filled": -9.18}, "with_the_adsorbate_on_the_mesh": {"highest_filled": -7.29, "lowest_empty": -1.6, "shares_of_those_on_the_adsorbate": [0.0, 0.02]}}}, "runs_below": "They are those on the slab with its adsorbate, and any that ran out of memory. The references' had like inputs, and are left out with their warnings. The first steps were stopped after six on purpose, which the DFT code can call a failure.", "run_times": ["search for poses with the learned potential PET-MAD-S 1.6.0 and D3 (116 atoms): 1,272 s on 16 vCPUs (AMD EPYC).", "r²SCAN+rVV10 first steps from several poses in the DFT code, 3 runs (116 atoms): 269 to 851 s each on 8 vCPUs (AMD EPYC).", "r²SCAN+rVV10 relaxation, 4 runs (116 atoms): 599 to 997 s each on 8 vCPUs (AMD EPYC, Intel Xeon).", "run in the DFT code that needed more memory: 292 s on 8 vCPUs (AMD EPYC).", "r²SCAN+rVV10 single point (116 atoms): 178 s on 16 vCPUs (AMD EPYC).", "rev-vdW-DF2 and RPBE single points (116 atoms): 68 s on 8 vCPUs (Intel Xeon).", "HSE06 single point (116 atoms): 16 s on one H200.", "ωB97M-V single point (116 atoms): 35 s on one H200."]}